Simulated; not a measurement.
{"formula": "Ba3Pd3Au2", "space_group": "Cmcm", "property": "electric field gradients and quadrupole couplings", "method": {"name": "r²SCAN", "program": "our DFT code", "known_error": "These runs use's own PAW data, which differ from the ground state's."}, "notes": ["The gradients are for atoms at rest. Vzz is the tensor's principal value of largest size. A coupling is the size of eQVzz/h, for the isotope's tabulated quadrupole moment Q (Stone, IAEA, INDC(NDS)-0833, 2021). A site's number counts its element's sites in the structure's order.", "Spin–orbit coupling is left out, which can move the gradients at and beside Au. In our tests it moved some heavy elements' by next to nothing, and Bi's in Bi₂Se₃ by over half."], "caution": "Some of these results are doubtful; see the notes after them.", "structure": {"cell": {"a": 4.681, "b": 11.611, "c": 16.776}, "sites": [["Ba", "4c", 0, 0.0856, 0.25], ["Ba", "8f", 0, 0.3672, 0.0886], ["Pd", "4c", 0, 0.7984, 0.25], ["Pd", "8f", 0, 0.0799, 0.0557], ["Au", "8f", 0, 0.3386, 0.6156]], "relaxed_in": "r²SCAN", "starting_structure": "a calculated one from the Alexandria database"}, "values": {"sites": {"Ba1": {"Vzz_1e21_V_per_m2": -6.69, "asymmetry": 0.08, "isotope": "137Ba", "quadrupole_coupling_size_MHz": 38.2, "highest_NQR_line_MHz": 19.1}, "Ba2": {"Vzz_1e21_V_per_m2": 6.06, "asymmetry": 0.84, "isotope": "137Ba", "quadrupole_coupling_size_MHz": 34.6, "highest_NQR_line_MHz": 19.2}, "Pd1": {"Vzz_1e21_V_per_m2": -6.44, "asymmetry": 0.19, "isotope": "105Pd", "quadrupole_coupling_size_MHz": 103, "highest_NQR_line_MHz": 30.6}, "Pd2": {"Vzz_1e21_V_per_m2": 7.53, "asymmetry": 0.4, "isotope": "105Pd", "quadrupole_coupling_size_MHz": 120, "highest_NQR_line_MHz": 35.0}, "Au": {"Vzz_1e21_V_per_m2": 31.5, "asymmetry": 0.12, "Vzz_axis": "at 88° to its shortest bond (to Pd)", "isotope": "197Au", "quadrupole_coupling_size_MHz": 416, "highest_NQR_line_MHz": 209}}}, "ground_state": {"method": "r²SCAN", "program": "our DFT code", "energy_above_hull_meV_per_atom": 68, "magnetic_order": "none"}, "notes_on_the_results": {"notes": ["Among the atoms of Au, Vzz lies along 2 different directions.", "By Löwdin's projections in our DFT code, Au's d orbitals hold 9.71 electrons, and dxy + dx²−y² − (dxz + dyz)/2 − dz² is −0.01, with z along the axis of Vzz. These counts move charge from anions to cations, so they compare only between sites with like neighbours, and to about 0.03 electron. A positive imbalance makes Vzz more positive, but uneven p orbitals, which aren't counted, often outweigh it.", "The gradient at Pd1 and Pd2 is what is left of large parts that cancel. In our repeats of gradients over 0.3 × 10²¹ V/m² that passed our other checks, our DFT code's and VASP's sizes differed by over a quarter at 3 of 36 sites of Pd.", "The gradient at Au is less sure than the known error says. Those of linear gold(I) were 11 to 38% too small, and those of square-planar gold(III) up to 1.9 mm/s off, most of all where the measured one is near zero.", "At Ba1, Ba2, Pd1 and Pd2, a coarser mesh of k-points may change the gradient by up to a quarter, or by 0.04 × 10²¹ V/m² where it is small.", "Where the asymmetry is near 1, Vzz's sign and axis say little."]}, "run_times": {"this_property": ["Our DFT code, r²SCAN single point with electric field gradients (16 atoms, 480 k-points): 3.4 min on 4 vCPUs (Intel Xeon).", "Our DFT code, r²SCAN single point with electric field gradients on a coarser k-mesh as a check (16 atoms, 216 k-points): 1.7 min on 4 vCPUs (Intel Xeon).", "Our DFT code, r²SCAN single point (16 atoms, 216 k-points): 52 s on 16 vCPUs (Intel Xeon).", "Together these used 34 vCPU-minutes."]}}